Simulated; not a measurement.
{"formula": "YbTaO4", "space_group": "P2/c", "property": "magnetic ordering temperature, exchange couplings and magnons", "method": {"name": "r²SCAN fit to collinear orders' energies, with a classical Monte Carlo", "program": "The DFT code and UppASD 6.0.2", "known_error": "Our tests had too few crystals with such spins to give its error."}, "notes": ["These values belong to the calculated collinear order, which may well not be the real one, and another order would have others.", "The couplings are from the energies of collinear orders, with the relaxed crystal held. 17 runs were made, in cells of up to 24 atoms. The k-meshes have 72 to 126 points.", "The Curie–Weiss temperature is much rougher than an ordering temperature, and can have the wrong sign where couplings compete.", "With the same couplings, quantum spins S would have mean-field and Curie–Weiss temperatures (S + 1)/S times as large as these classical ones.", "The remaining notes are on the crystal's structure and ground state.", "r²SCAN binds trivalent Yb too weakly, by about 0.6 eV for each Yb atom beyond its usual error, and divalent YbCl₂ by 0.4, in our tests against measurement. It also puts Yb's filled 4f levels too high, which narrows the gap of a compound of divalent Yb or closes it.", "Beside the open 4f shell of trivalent Ce, Eu or Yb, the gap in r²SCAN usually opens at the 4f levels, and was 4 to 8 times too narrow in our tests on five oxides.", "With spin–orbit coupling a gap in r²SCAN is usually too narrow, so it needn't be nearer the real one than the gap without.", "r²SCAN can choose the wrong magnetic order, or give one to a crystal that really has none."], "caution": "Some of these results are doubtful; see the notes after them.", "values": {"curie_temperature_K": null}, "structure": {"cell": {"a": 5.073, "b": 5.389, "c": 5.248, "beta": 96.17}, "sites": [["Yb", "2e", 0, 0.2346, 0.25], ["Ta", "2f", 0.5, 0.6994, 0.25], ["O", "4g", 0.2502, 0.0778, 0.5942], ["O", "4g", 0.2656, 0.4379, 0.9923]], "relaxed_in": "r²SCAN", "starting_structure": "a calculated one from the Materials Project"}, "measured": ["Measurements find no magnetic order, down to 0.1 K, by heat capacity, on a powder (Ramanathan et al., Inorganic Chemistry, 2024)."], "ground_state": {"method": "r²SCAN", "program": "dft", "energy_above_hull_meV_per_atom": 0, "magnetic_order": "ferromagnetic", "kind_of_order_is_decided_in_this_method": false}, "notes_on_the_results": {"notes": ["Because of the f moments of Yb, none of the figures below is given as a value.", "They are fitted to E = −Σ J e·e over pairs of unit vectors, so a positive J favours parallel spins. There are 7 couplings, out to 6.2 Å, which take in those of longer bonds. Of the couplings, 4 are too small to tell from none, and taken as none. The fit misses the energies by 0.02 meV per spin, where those energies span 0.30 meV per spin. The spins are Yb 1.0 μB, by the orders' net moments. Spin–orbit coupling is left out, and the functional describes the f moments of Yb badly, so what follows may be far from the truth. One of the orders lies 0.09 meV per spin below the calculated order.", "The chief couplings in meV, each with the first atom's number of such neighbours: Yb–Yb +0.11 (2 at 3.64 Å), −0.02 (2 at 5.25 Å), −0.03 (2 at 6.01 Å).", "All of one atom's couplings add up to: Yb +0.12 meV.", "Cooled in UppASD, the model ends in a spiral or canted state, 0.07 meV per spin below this order. That gain is 53.6% of the cooled state's energy. In that state the Yb–Yb pairs at 6.01 Å that are parallel in this order have a mean cosine of −1.00.", "In a classical Monte Carlo (UppASD) the cooled state orders at 0.29 K, against 0.97 K in mean field. That state isn't the collinear order that was calculated. In one direction its order has next to no stiffness, since its layers or chains are hardly coupled or since couplings cancel, and a lone layer or chain of such spins never quite orders. So the Monte Carlo's figure is only an estimate: the temperature at which the order spreads across the finite sample that was simulated, or across one of its layers. Whether and where the real crystal orders would depend on its anisotropy and on quantum fluctuations, which are left out. The Curie–Weiss temperature is +0.45 K.", "The remaining notes are on the crystal's structure and ground state.", "The magnetic order is undecided, since the lowest states are too close to rank with confidence.", "The gap depends on the order: in r²SCAN and on the same k-points, another state, with opposed spins and no net moment, has a gap that is 0.11 eV wider."]}, "run_times": {"this_property": ["r²SCAN single point, 2 runs (12 atoms, 126 k-points, spin-polarised): 79 s to 2.5 min each on 4 vCPUs (AMD EPYC).", "r²SCAN single point, 15 runs (24 atoms, spin-polarised): from 35 s (75 k-points) to 66 s (72 k-points) on 16 vCPUs (AMD EPYC), summing to 13 min.", "UppASD, classical Heisenberg Monte Carlo temperature scan with the model's ground state (2 spins and 6 couplings per cell, supercells of some thousands of spins): 54 s on 16 vCPUs (AMD EPYC).", "Together these used 4.0 vCPU-hours."]}}